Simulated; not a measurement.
{"formula": "Cu2HgSiS4", "space_group": "Pmn2_1", "property": "barrier to an ion's migration", "of": {"ion": "Cu", "charge": 1, "mechanism": "interstitial", "path": "the easiest that leads in all three directions"}, "method": {"name": "r²SCAN in a supercell, on paths from nudged elastic bands in the learned potential PET-MAD", "program": "The DFT code, with UPET 0.3.1 and ASE 3.30 for the paths", "known_error": "For insulators' own interstitials we have compared only four barriers with measurements, and plain r²SCAN was 0.2 to 0.4 eV too low for F in three fluorites, and 0.06 for Ag in AgBr."}, "notes": ["The barrier is the least energy, above the lowest form of one isolated interstitial, at which the hops that were found join into one network in three directions. The energy to make the interstitial, its binding to other defects, and zero-point motion are left out.", "The supercell has 64 atoms and repeats every 11.8 Å, with the crystal's lattice held. The interstitial is made by adding Cu⁺, against a uniform background charge, so no polaron goes with it.", "The potential's own figures, the hops' lengths, the neighbours at the saddle and the size corrections come from structures that the learned potential PET-MAD relaxed and DFT didn't. The potential was trained on r²SCAN, and has no notion of charge.", "Each energy has its own size correction, for the strain between the defect and its periodic copies, which the potential finds in a cell of 256 atoms.", "The limiting hop is that of DFT's path, and needn't be the one that sets the potential's own barrier.", "The search follows a limited number of forms and hops, and can miss a lower path.", "Fixed settings of the search for hops, unless a run says otherwise: BFGS relaxes the defect's forms to 0.015 eV/Å or for 150 steps, whichever comes first. Each hop is first relaxed halfway along, in up to 5 of the roomiest ways past the atoms in between. Only hops that may bear on a barrier, and a few more, get a band, by one of those ways. Another way gets one only if its middle lies below that band's top, so a lower way can be missed. A band starts with 5 to 9 images between its ends, and has springs of 1 eV/Å² and the improved tangent. FIRE moves it to 0.3 eV/Å or for 25 steps, and then, with its top image climbing and looser limits for the others, to 0.04 eV/Å or for 80 steps. A band that passes a resting place is split there. A top image that hasn't settled is then moved on its own, by BFGS. A hop is given up if its ends relax to other places, if over 0.12 eV/Å is left on its top image, or if an atom jumps over 2.2 Å between images. In a larger cell BFGS relaxes each form and saddle to 0.01 eV/Å or for 110 steps, with a saddle kept from moving along its band. Any band still running 120 minutes into the search is stopped, and so is any relaxation at 180 minutes.", "Fixed settings of DFT's correction of a hop: it takes up to 10 quasi-Newton steps, which start from the potential's force constants and move no atom over 0.2 Å. They end once the next is predicted to change the energy by under 0.02 eV, or 0.06 after the last that is allowed, and that change is added. A saddle whose first forces reach 0.15 eV/Å (rms) is also tested by a step off it, if any step is left.", "The values leave out spin–orbit coupling.", "The remaining notes are on the crystal's structure and ground state.", "r²SCAN puts Cu's and Ag's filled d levels too high, so such a compound's gap is typically 0.6 to 1.1 eV too narrow, and can close."], "structure": {"cell": {"a": 7.609, "b": 6.447, "c": 6.266}, "sites": [["Cu", "4b", 0.2489, 0.1734, 0], ["Hg", "2a", 0, 0.3478, 0.4948], ["Si", "2a", 0, 0.6813, 0.0055], ["S", "2a", 0, 0.3576, 0.0893], ["S", "2a", 0, 0.7116, 0.6647], ["S", "4b", 0.2228, 0.8407, 0.1362]], "relaxed_in": "r²SCAN", "starting_structure": "a calculated one from the Materials Project"}, "values": {"barrier_in_all_three_directions_eV": 0.42, "hops_calculated_in_DFT": [{"between": "form B and form C", "atoms_move_by_Å": [2.25, 1.92], "saddle_above_the_lowest_form_eV": 0.31}, {"between": "form A and form B", "length_Å": 2.39, "saddle_above_the_lowest_form_eV": 0.32}, {"between": "form A and form C", "atoms_move_by_Å": [2.59, 1.92], "saddle_above_the_lowest_form_eV": 0.33}, {"between": "form B and form B", "length_Å": 2.6, "direction": "along a", "saddle_above_the_lowest_form_eV": 0.35}, {"between": "form B and form C", "length_Å": 3.44, "direction": "along ⟨210⟩", "saddle_above_the_lowest_form_eV": 0.35}, {"between": "form A and form C", "atoms_move_by_Å": [2.91, 1.92], "saddle_above_the_lowest_form_eV": 0.42}, {"between": "form A and form D", "atoms_move_by_Å": [2.59, 2.52], "saddle_above_the_lowest_form_eV": 0.43}, {"between": "form B and form D", "length_Å": 2.58, "saddle_above_the_lowest_form_eV": 0.43}, {"between": "form A and form B", "atoms_move_by_Å": [2.91, 2.25], "saddle_above_the_lowest_form_eV": 0.46}, {"between": "form A and form C", "atoms_move_by_Å": [2.91, 2.13], "saddle_above_the_lowest_form_eV": 0.46}, {"between": "form A and form D", "length_Å": 2.97, "saddle_above_the_lowest_form_eV": 0.47}], "energy_above_the_lowest_form_eV": {"form A": 0.0, "form B": 0.08}, "neighbours_of_the_ion_that_moves_farthest": {"at_the_limiting_saddle": "2 S at 2.16 to 2.22 Å, 1 more S at 2.67 Å and 1 Si at 2.99 Å", "nearest_other_atom_there": "Cu at 2.38 Å", "nearest_S_there_had_they_not_moved": "1.91 to 2.10 Å"}, "size_correction_in_the_barrier_eV": 0.0, "by_the_learned_potential_alone": {"barrier_in_all_three_directions_eV": 0.4, "energies_along_the_limiting_hop_without_size_correction_eV": [0.0, 0.13, 0.18, 0.26, 0.3, 0.35, 0.41, 0.27, 0.19], "limiting_hop_bows_by_Å": 0.6}}, "ground_state": {"method": "r²SCAN", "program": "dft", "energy_above_hull_meV_per_atom": 0, "magnetic_order": "none"}, "notes_on_the_results": {"notes": ["As the potential relaxes it, without DFT, the interstitial can rest in several forms. Form A is at (0.32, 0.54, 0.15), with 2 S at 2.19 Å and 1 Hg at 2.59 Å. Form B, which is 0.11 eV higher, is at (0.17, 0.26, 0.33), with 2 S at 2.18 Å and 1 Hg at 2.53 Å. Form C, which is 0.22 eV higher, is at (0.25, 0.07, 0.32), with 2 S at 2.19 Å, 1 more S at 2.60 Å and 1 Si at 2.83 Å. Form D, which is 0.27 eV higher, is at (0.00, 0.06, 0.62), with 3 S at 2.26 to 2.34 Å and 1 Hg at 2.55 Å.", "For the lowest interstitial, the limiting saddle, the other form and 8 of the other saddles, DFT's energy is that of a structure which the potential relaxed and DFT didn't, since DFT's forces on it were already small.", "On the potential's interstitial and saddle, r²SCAN found forces of 0.04 eV/Å (rms), for which the change from relaxing, under 0.02 eV, was only estimated.", "Of 23 candidate hops, the potential has a finished band for 20. With no correction for the cell's size, it has the limiting hop's top at 0.41 eV. The lowest hops that this calculation left to the potential are one from form B to form C, of 1.39 Å, with its top at 0.23 eV; one from form C to form D, of 2.66 Å, at 0.41 eV; one from form A to form A, of 2.75 Å along a, at 0.44 eV. Those with no finished band include one from form C to form D, in which 2 atoms move, by 2.52 and 1.92 Å, whose roughly relaxed middle lies at 0.54 eV.", "The easiest path, which crosses the crystal along c, takes 0.31 eV, by a calculation that rests partly on structures which only the potential relaxed.", "In the supercell the potential has 0.31 eV for the saddle that limits its own easiest path, and on the same structures, with no atom moved, a second potential, PET-OMat, has 0.27 eV."]}, "run_times": {"this_property": ["The learned potential PET-MAD, relaxations and nudged elastic bands for an interstitial's hops, then single points of the smaller cell in PET-OMat (65 atoms, at least 20 paths, minima and saddles relaxed again with 257 atoms): 12 min on 16 vCPUs (Intel Xeon).", "The learned potential PET-MAD, finite-difference Hessian to precondition DFT's steps, 13 runs (65 atoms): 41 to 48 s each on 4 vCPUs (AMD EPYC), summing to 9.5 min.", "r²SCAN single point, 15 runs (65 atoms, 4 k-points, charged cell): 12 to 23 s each on 16 vCPUs (AMD EPYC), summing to 3.8 min.", "Together these used 4.9 vCPU-hours."]}}